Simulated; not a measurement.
{"formula": "KF", "space_group": "Fm-3m", "property": "relaxed structure and ground state", "method": {"name": "AM05", "program": "VASP 6.6.1", "in_general": "The crystal is relaxed with density functional theory in VASP, a plane-wave PAW code, using AM05, a GGA functional, with spin. DFT starts from a learned potential's guess (PET-MAD or PET-OMat) where that lies near the starting structure, and from the starting structure too where the guess goes far. A few collinear magnetic orders are tried wherever a moment survives, and the relaxation keeps the starting symmetry unless such an order lowers it. All this is at 0 K, for perfectly ordered crystals, without zero-point energy, spin–orbit coupling, a Hubbard U or long-range dispersion forces. VASP gives the energies, forces and stresses, and our own optimiser moves the atoms and the cell, with the stress corrected for the finite cutoff."}, "values": {"volume_Å3_per_atom": 19.39, "density_g_per_cm3": 2.49, "band_gap_eV": 6.18, "least_direct_gap_eV": 6.18, "magnetic_order": "none"}, "structure": {"cell": {"a": 5.373}, "sites": [["K", "4a", 0, 0, 0], ["F", "4b", 0.5, 0.5, 0.5]], "relaxed_in": "AM05", "starting_structure": "a measured one from the Crystallography Open Database", "before_relaxation": {"space_group": "Fm-3m", "cell": {"a": 5.347}, "sites": [["K", "4a", 0, 0, 0], ["F", "4b", 0.5, 0.5, 0.5]]}}, "measured": ["Measured at an unlisted temperature: a = 5.347 Å (Wyckoff, Crystal Structures, volume 1, 1963; COD 9008652). The relaxed volume is 1.5% larger."], "notes_on_the_results": {"notes": ["Relaxed KF: space group Fm-3m, 2 atoms in the primitive cell, 19.39 Å³ per atom, 2.49 g/cm³", "Neighbours: K has 6 F at 2.69 Å [KF₆ octahedron]. F has 6 K at 2.69 Å. The shortest K–K distance is 3.80 Å.", "Elemental F couldn't be calculated in AM05, so there is no formation energy.", "Magnetism: no moments survive from a start with parallel spins.", "Band gap (AM05): 6.18 eV, direct, at Γ."]}, "run_times": {"this_calculation": ["VASP, AM05 single point, 2 runs (2 atoms): 6 s (5×5×5 k-mesh, spin-polarised, light settings) and 8 s (8×8×8 k-mesh) on 16 vCPUs (AMD EPYC).", "The learned potential PET-OMat, finite-difference Hessian to precondition DFT's relaxation (2 atoms): 10 s on 4 vCPUs (AMD EPYC).", "VASP, AM05 relaxation (2 atoms, 5×5×5 k-mesh, 3 steps): 11 s on 16 vCPUs (AMD EPYC).", "VASP, AM05 single point with band energies (2 atoms, 6×6×6 k-mesh, bands at 70 k-points): 12 s on 16 vCPUs (Intel Xeon).", "Together these used 11 vCPU-minutes."]}}